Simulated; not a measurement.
{"film": "organosilicate glass (SiCOH) with one methyl group to three Si", "guest": "Ti", "charge": "0", "method": "Plane-wave PAW DFT in our DFT code, at Γ, in fixed periodic cells with one added atom of the guest. Many starts were proposed by a learned potential, and r²SCAN found every structure here, with a cutoff of 330 eV, coarse grids and a held total spin. Energies are single points at those structures, with a free spin and the program's search for lower electronic states, in r²SCAN, r²SCAN+rVV10 and PBEsol at 570 eV, and in HSE06 and DD-PBE0 at 510 eV. (The cutoffs are smooth, and the program's warnings quote their upper ends, 10% higher.) Another method may prefer another site, spin or path than r²SCAN's. DD-PBE0 is PBE0 with 1/ε∞ of exact exchange, here 0.48. A full shell with a wide gap was tested for a magnetic state only in r²SCAN. There is no spin–orbit coupling, and no thermal or zero-point term. A cell's highest filled and lowest empty Kohn–Sham levels are given where they lie at the guest, shifted for its images, which can put them outside the gap.", "cells": "The film is modelled by 5 periodic cells, with no surface, which were chosen from 12 for a low energy and a wide gap. Each was built from chosen groups, with no dangling bond, by Wooten, Winer and Weaire's bond switching on our own rough springs, at a chosen 1.72 g/cm³, so its chemistry is assumed, and a deposited film has more defects. The learned potential PET-MAD-S 1.6 then relaxed each, with or without a brief anneal, and kept whichever of 60 or more local disturbances lowered it, and r²SCAN+rVV10 relaxed it to zero stress. This record uses 3 of them.", "check_against_measurements": "This film and charge haven't been checked. In the method's main check, which it missed, singly charged ions' barriers in SiO₂ and As₂Se₃ were about a quarter too low. Six looser comparisons were from 56% too low to 31% too high, and four disputed or doubtful measurements were missed by factors of 2 to 9.", "known_errors": "Cells' barriers scatter by a median 21% of their mean. A missed chain leaves a barrier too high, and a missed site too low. Searched twice as hard from another seed, 11 barriers under 2.8 eV moved by a mean of 7% (37% at worst). Higher ones are usually too high: 11 moved by a mean of 12% (39% at worst), mostly downwards. The RPA, at r²SCAN's structures, differed from 113 full shells' barriers by a mean of 4%, and VASP's r²SCAN from 14 barriers by 1%. In cells four times as large, 9 barriers at charge +1 moved by a mean of 1.4%, and 3 other saddles weren't found again. Real films have rarer and deeper traps, and other defects, than a few small cells do.", "film_alone": {"atoms_in_a_cell": {"Si": 30, "C": 10, "O": 55, "H": 30}, "density_g_per_cm3": 1.79, "r²SCAN_permittivity_at_Γ_as_a_median_of_three_cells": {"static": 3.27, "optical": 2.07}, "gap_at_Γ_eV": {"r²SCAN": 6.36, "r²SCAN+rVV10": 6.22, "PBEsol": 5.68, "HSE06": 7.25, "DD-PBE0": 10.12}}, "definitions": "A cell's barrier is the highest top on the lowest chain of hops found that takes the guest from its lowest site to a site at least 10 Å away, and counts from the lowest site. The search, in r²SCAN, pulled the guest from the low sites in many directions, ran elastic bands between some of them, converged the saddles that mattered, and relaxed to both sides of each. The other methods were run only at the first site and r²SCAN's one or two highest tops, so they can miss their own highest. It's that atom's own barrier, with no field and no other defect. The charge is the whole cell's, and the barrier has no correction for its images. The film's strain energy is that of its atoms as they stand, with the guest taken away, over the untouched film. Its lasting change compares the last site with the first, each emptied and relaxed. Two of the film's atoms count as bonded up to 0.33 Å over their covalent radii's sum, unless both are Si, Ge, B or P and they share two or more N, O or C neighbours. A bond is listed as broken or made only if their distance also changes by over 0.5 Å, and a metal's contacts with metals, Si or Ge aren't listed.", "this_charge's_mean_energy_over_the_stablest_at_mid-gap_eV": {"r²SCAN": 0.73, "HSE06": 1.04}, "methods_spread_percent_of_r²SCAN's": 19, "methods_agree_on_the_cells'_order": false, "rates": {"about": "log₁₀ of the rate a second of such a move, from each method's mean barrier, with an assumed prefactor of 10¹³ a second, no field, and the film and the charge unchanged. An error of 0.2 eV is 1.5 powers of ten at 400 °C.", "100 °C": {"r²SCAN": -24.8, "r²SCAN+rVV10": -24.3, "PBEsol": -23.7, "HSE06": -26.7, "DD-PBE0": -31.0, "r²SCAN's_slowest_and_fastest_cells": [-25.1, -24.5]}, "400 °C": {"r²SCAN": -8.0, "r²SCAN+rVV10": -7.7, "PBEsol": -7.4, "HSE06": -9.0, "DD-PBE0": -11.4, "r²SCAN's_slowest_and_fastest_cells": [-8.1, -7.8]}}, "by_cell": {"cell 2": {"search": "6 paths that a learned potential proposed, 425 pulls (50 of them drawing together atoms of the film that had lost a bond) and 11 bands met 243 sites and 41 converged saddles, in 20,522 force calls, of which the last 7,806 gained little or nothing.", "r²SCAN": {"lowest_site": {"film's_bonds_changed": {"broken": {"Si–O": 1}}, "neighbours_Å": "O 1.95, O 2.12, O 2.16, O 2.29, O 2.53", "guest's_Bader_charge_e": 1.56, "cell's_moment_μB": 2.0, "guest's_Hirshfeld_moment_μB": 1.73, "highest_filled_level": {"over_the_film's_valence_edge_eV": 4.66, "share_on_the_guest": 0.82}, "film's_strain_energy_eV": 7.96}, "highest_top": {"distance_from_the_lowest_site_Å": 6.3, "film's_bonds_changed_since_then": {"made": {"Si–O": 1}}, "neighbours_Å": "O 2.15, O 2.20, O 2.54, O 2.64", "guest's_Bader_charge_e": 0.83, "cell's_moment_μB": 2.0, "guest's_Hirshfeld_moment_μB": 2.25, "film's_strain_energy_eV": 0.56}, "hops": [{"top_eV": 2.59, "top_is": "the highest point of a pull or a band, as no saddle converged", "neighbours_at_the_top_Å": "O 1.90, O 2.20, O 2.32, O 2.41, O 2.48, Si 2.60", "next_site_eV": 0.72, "neighbours_there_Å": "O 1.85, O 2.16, Si 2.56", "guest_moves_Å": 1.3, "film's_largest_move_Å": 2.6, "lesser_sites_passed": 1}, {"top_eV": 2.34, "neighbours_at_the_top_Å": "O 2.35, O 2.58, O 2.62", "next_site_eV": 2.25, "neighbours_there_Å": "O 2.24, O 2.27, O 2.41, O 2.52", "guest_moves_Å": 4.1, "film's_largest_move_Å": 1.7, "lesser_sites_passed": 3}, {"top_eV": 2.69, "top_is": "the highest point of a pull or a band, as no saddle converged", "neighbours_at_the_top_Å": "O 2.17, O 2.26, O 2.66", "next_site_eV": 2.41, "neighbours_there_Å": "O 2.14, O 2.28, O 2.31, O 2.57", "guest_moves_Å": 1.1, "film's_largest_move_Å": 0.4}, {"top_eV": 2.78, "top_is": "the highest point of a pull or a band, as no saddle converged", "neighbours_at_the_top_Å": "O 2.15, O 2.20, O 2.54, O 2.64", "next_site_eV": 2.61, "neighbours_there_Å": "O 2.18, O 2.22, O 2.41", "guest_moves_Å": 2.0, "film's_largest_move_Å": 0.2}, {"top_eV": 2.53, "neighbours_at_the_top_Å": "O 2.33, O 2.37, O 2.69, O 2.76", "next_site_eV": 2.33, "neighbours_there_Å": "O 2.21, O 2.36", "guest_moves_Å": 3.2, "film's_largest_move_Å": 0.4, "lesser_sites_passed": 1}], "film's_bonds_changed_at_the_end": {"made": {"Si–O": 1}}, "lasting_change_in_the_film_eV": 0.0}}, "cell 3": {"search": "8 paths that a learned potential proposed, 452 pulls (68 of them drawing together atoms of the film that had lost a bond) and 11 bands met 283 sites and 48 converged saddles, in 23,022 force calls, of which the last 7,649 gained little or nothing.", "r²SCAN": {"lowest_site": {"film's_bonds_changed": {"broken": {"Si–O": 1}}, "neighbours_Å": "O 1.97, O 2.20, O 2.24, O 2.43, Si 2.53, O 2.80", "guest's_Bader_charge_e": 1.42, "cell's_moment_μB": 2.0, "guest's_Hirshfeld_moment_μB": 1.62, "highest_filled_level": {"over_the_film's_valence_edge_eV": 4.73, "share_on_the_guest": 0.76}, "lowest_empty_level": {"over_the_film's_valence_edge_eV": 6.01, "share_on_the_guest": 0.72}, "film's_strain_energy_eV": 6.78}, "highest_top": {"distance_from_the_lowest_site_Å": 6.0, "film's_bonds_changed_since_then": {"broken": {"Si–O": 2}, "made": {"Si–Si": 1, "Si–O": 2}}, "neighbours_Å": "O 1.85, H 2.08, H 2.20, O 2.24, H 2.43, O 2.56, O 2.65", "guest's_Bader_charge_e": 1.47, "cell's_moment_μB": 2.0, "guest's_Hirshfeld_moment_μB": 1.67, "highest_filled_level": {"over_the_film's_valence_edge_eV": 4.15, "share_on_the_guest": 0.66}, "lowest_empty_level": {"over_the_film's_valence_edge_eV": 5.79, "share_on_the_guest": 0.67}, "film's_strain_energy_eV": 9.96}, "hops": [{"top_eV": 2.41, "top_is": "the highest point of a pull or a band, as no saddle converged", "neighbours_at_the_top_Å": "O 2.12, O 2.18, O 2.27, Si 2.33, O 2.39, O 2.64", "next_site_eV": 0.49, "neighbours_there_Å": "O 1.88, O 2.25, O 2.34, Si 2.50", "guest_moves_Å": 3.1, "film's_largest_move_Å": 1.6, "lesser_sites_passed": 1}, {"top_eV": 2.43, "next_site_eV": 1.33, "neighbours_there_Å": "O 1.84, O 1.92, O 2.25", "guest_moves_Å": 3.4, "film's_largest_move_Å": 2.0, "lesser_sites_passed": 4}, {"neighbours_at_the_top_Å": "O 1.85, H 2.08, H 2.20, O 2.24, H 2.43, O 2.56, O 2.65", "next_site_eV": 2.15, "neighbours_there_Å": "O 1.82, H 2.10, O 2.16, O 2.38, H 2.40, O 2.48", "guest_moves_Å": 4.5, "film's_largest_move_Å": 2.2, "lesser_sites_passed": 1}, {"top_eV": 2.73, "neighbours_at_the_top_Å": "O 1.84, O 2.23, H 2.36, H 2.38, O 2.45, H 2.48", "next_site_eV": 1.93, "neighbours_there_Å": "O 1.84, O 1.93, O 2.28", "guest_moves_Å": 3.6, "film's_largest_move_Å": 1.4, "lesser_sites_passed": 1}, {"top_eV": 2.73, "neighbours_at_the_top_Å": "O 1.67, O 2.23, O 2.34", "next_site_eV": 2.37, "neighbours_there_Å": "O 1.65, O 2.33, O 2.34", "guest_moves_Å": 1.1, "film's_largest_move_Å": 2.8}, {"top_eV": 2.79, "neighbours_at_the_top_Å": "O 1.64, O 2.33, O 2.66", "next_site_eV": 2.37, "neighbours_there_Å": "O 1.66, O 2.27, O 2.28, O 2.39", "guest_moves_Å": 3.5, "film's_largest_move_Å": 4.1, "lesser_sites_passed": 1}], "film's_bonds_changed_at_the_end": {"broken": {"Si–O": 3}, "made": {"Si–Si": 1, "Si–O": 2}}, "lasting_change_in_the_film_eV": 7.4}}}, "doubts": ["Some of these results are doubtful; see the notes after them."], "notes_on_the_results": {"doubts": ["At the highest top in cell 1, in r²SCAN, r²SCAN+rVV10, PBEsol and HSE06, an electron lies in the film, away from the guest.", "In cell 1 the guest leaves the film damaged, so a lower way probably exists, which may be a collective one.", "At the highest top in cell 2, in r²SCAN, r²SCAN+rVV10, PBEsol and HSE06, an electron lies in the film, away from the guest.", "At the highest top in cell 2, the state in PBEsol has a moment of about 3 μB, but the structure was found with 2.", "At the highest top in cell 2, the program questions the state or energy in PBEsol (changed_orbitals).", "At the highest top in cell 2, the program questions the state or energy in HSE06 (gap_may_close).", "The highest top in cell 2 is the highest point of a pull or a band, as no saddle converged, so it's rough.", "In cell 3 the guest leaves the film damaged, so a lower way probably exists, which may be a collective one."]}, "run_times": ["further relaxations at one charge, in r²SCAN at the searches' cutoff, in our DFT code, 3 runs (126 atoms): 187 to 224 s each on one H100.", "a stretch of the search for hops, in r²SCAN at the searches' cutoff, in our DFT code, 8 runs (126 atoms): 922 to 4,251 s each on one H100.", "searches for saddles and their ends with a learned potential, and not DFT, 6 runs (126 atoms): 726 to 983 s each on one shared H100.", "single points in r²SCAN, with the search for lower states, in our DFT code, 11 runs (125 to 126 atoms): 51 to 1,657 s each on 8 vCPUs (AMD EPYC 9755).", "single points in r²SCAN, then r²SCAN+rVV10, then PBEsol, with the search for lower states, in our DFT code, 9 runs (126 atoms): 217 to 504 s each on 8 vCPUs (AMD EPYC 9755).", "single points in HSE06, then DD-PBE0, with the search for lower states, in our DFT code, 9 runs (126 atoms): 39 to 57 s each on one H100.", "relaxations of the film with the guest taken out, in r²SCAN at the searches' cutoff, in our DFT code, 3 runs (125 atoms): 217 to 740 s each on 4 vCPUs (AMD EPYC 9755).", "saddles from proposed paths, in r²SCAN at the searches' cutoff, in our DFT code, 2 runs (126 atoms): 459 to 677 s each on one H100."]}